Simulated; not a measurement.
{"formula": "Ba3LaSn2O9", "space_group": "P-3m1", "property": "Bader charges", "method": {"name": "r²SCAN, with Bader's analysis of the density", "program": "our DFT code", "known_error": "In our tests on over 100 crystals, our DFT code's and VASP's mean charges of an element differed by 0.01 e in the median, and by about 0.3 e at most, in perchlorates, where our DFT code's match a calculation with all the electrons."}, "notes": ["A Bader charge is not an oxidation state: in a salt it's usually smaller, and in an alloy it also counts how the atoms share the space.", "Our own script averages the atoms' charges, and gives any maximum of the density on a bond between two like atoms of a non-metal or metalloid to those atoms.", "Electrons between the atoms, as in an electride, count as an atom's unless the density has a maximum there.", "The values leave out spin–orbit coupling.", "The remaining notes are on the crystal's structure and ground state.", "r²SCAN can give a metal moments that are too large, or that the real one lacks, and can choose the wrong order."], "caution": "The crystal's structure or ground state is in some doubt; see the notes after the results.", "structure": {"cell": {"a": 6.044, "c": 7.544}, "sites": [["Ba", "1a", 0, 0, 0], ["Ba", "2d", "1/3", "2/3", 0.3191], ["La", "1b", 0, 0, 0.5], ["Sn", "2d", "1/3", "2/3", 0.8436], ["O", "3e", 0.5, 0, 0], ["O", "6i", 0.1751, 0.8249, 0.6892]], "relaxed_in": "r²SCAN", "starting_structure": "a calculated one from the Alexandria database"}, "values": {"mean_charges_e": {"Ba": 1.6, "La": 2.08, "Sn": 2.55, "O": -1.33}, "mean_basin_volumes_Å3": {"Ba": 23.9, "La": 17.0, "Sn": 9.7, "O": 14.5}}, "ground_state": {"method": "r²SCAN", "program": "our DFT code", "energy_above_hull_meV_per_atom": 93, "magnetic_order": "ferromagnetic", "kind_of_order_is_decided_in_this_method": false}, "notes_on_the_results": {"notes": ["The remaining notes are on the crystal's structure and ground state.", "The magnetic order is undecided, since a rougher run with opposed spins, which are slight within the atomic spheres, ended near or below parallel spins and wasn't followed up.", "The ground state's Fermi level lies about 0.1 eV below a gap of about 3.4 eV, with 1 hole between them for every 15 atoms. The crystal's carriers and moments are those of holes in its anions' p bands. A functional without exact exchange spreads such holes too far, and so can a hybrid on the same symmetric structure. A real crystal would probably trap them, on single anions or in bonds between two, and not be a magnetic metal."]}, "run_times": {"this_property": ["Our DFT code, r²SCAN single point with Bader charges (15 atoms, 448 k-points, spin-polarised): 32 s on 16 vCPUs (AMD EPYC)."]}}